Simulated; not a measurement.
{"formula": "Mg8Pt2Ge", "space_group": "C2/m", "property": "plasma frequency and Fermi velocity", "method": {"name": "r²SCAN", "program": "The DFT code and BoltzTraP2 26.3.1", "known_error": "In our tests on 28 metals, its plasma frequencies missed the measured ones by 13% in the median and were mostly too high, most of all in the magnets Fe and FeSn, at 1.7 and 2.6 times the measured."}, "notes": ["BoltzTraP2 interpolated the bands from 783 irreducible k-points. The sums over the Fermi surface are at 300 K, without spin–orbit coupling. The plasma frequency is Drude's, unscreened. All electrons are taken to have one mean free path λ, which isn't calculated. Correlations that make electrons heavier are left out."], "structure": {"cell": {"a": 15.86, "b": 4.429, "c": 6.488, "beta": 112.28}, "sites": [["Mg", "4i", 0.1039, 0, 0.449], ["Mg", "4i", 0.1723, 0, 0.9455], ["Mg", "4i", 0.2977, 0, 0.7025], ["Mg", "4i", 0.4753, 0, 0.2365], ["Pt", "4i", 0.3241, 0, 0.3209], ["Ge", "2a", 0, 0, 0]], "relaxed_in": "r²SCAN", "starting_structure": "a calculated one from the Alexandria database"}, "values": {"plasma_frequency_eV": 4.77, "rms_fermi_velocity_1e5_m_per_s": 7.43, "resistivity_times_mean_free_path_1e-16_ohm_m2": 16.8, "lowest_plasma_frequency_eV": 4.28, "highest_plasma_frequency_eV": 5.48, "resistivity_times_mean_free_path_along_best_axis_1e-16_ohm_m2": 12.5, "resistivity_times_mean_free_path_along_worst_axis_1e-16_ohm_m2": 21.3}, "ground_state": {"method": "r²SCAN", "program": "dft", "energy_above_hull_meV_per_atom": 53, "magnetic_order": "none"}, "notes_on_the_results": {"notes": ["The plasma frequency is 5.48 eV along b, 4.46 at 26° from the normal to the ab plane and 4.28 at 8° from [10−1], with a root mean square of 4.77. On their own k-mesh, these sums have 0.30 states per eV and atom at the Fermi level.", "The resistivity times λ is 12.5 × 10⁻¹⁶ Ω m² along b, 19.5 at 32° from [101] and 21.3 at 15° from [10−1], with a harmonic mean of 16.8."]}, "run_times": {"this_property": ["r²SCAN single point with band energies, 5 runs (11 atoms, 243 k-points): from 10 s (bands at 112 k-points) to 21 s (bands at 783 k-points) on 16 vCPUs (AMD EPYC), summing to 72 s.", "BoltzTraP2, band interpolation and Boltzmann transport, 3 runs (11 atoms, 6 bands): from 7 s (296 irreducible k-points) to 8 s (783 irreducible k-points) on 4 vCPUs (AMD EPYC), summing to 23 s.", "Together these used 21 vCPU-minutes."]}}